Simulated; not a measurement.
{"series": "Selective deposition: a molecule's loss from a layer of SiMe₃(NMe₂) [(dimethylamino)trimethylsilane] on amorphous Ta₂O₅ with 4.7 OH per nm², by each co-reactant", "what_changes": "the co-reactant", "about": "These values are gathered from the members' own records, and the series may have further members that aren't given here. A pair of members is compared in the methods that have both. The methods disagree on it if two put it in opposite orders, each by more than any stated margin, and it's otherwise too close to tell if one is within that margin. Signs are counted likewise. A percentage is null where the mean size is within the margin. Agreement between methods doesn't show that they're right.", "quantities": [{"quantity": "the energy of the fastest reaction's top, from the reactants, in eV", "methods_and_checks": ["Each member is the first loss from one small, full layer, of a molecule from its better-held half (or of the nearest pairs, for a disulfide). A molecule's going back as it came is left out of the losses by heat. Which sorts were searched depends on what lies near those molecules, such as a proton of the face's, so a difference between members may be their packings' doing. A lower path, or another reaction altogether, may exist. Plane-wave PAW DFT on slabs in the DFT code. Learned potentials proposed the structures, r²SCAN+rVV10 converged them, and any other method is a single point on those. Energies have no zero-point terms. The fastest of the searched reactions is taken for each member, by transition-state theory at 250 °C and 10 Pa, so its sort can change along the series. No rate can exceed the gas's collisions with a site. A star marks what is bound to the surface, and an amorphous face is one small patch, whose sites may not be typical. A product can fall back until its by-product leaves, or until a further step uses it up, which is assumed to take a second. An H atom that splits off an arriving molecule on a metal is assumed not to return. This method's transition states missed our check against measurements: r²SCAN+rVV10 put 18 of 19, mostly of small molecules on silicon and metals, lower against the gas than experiments do, and was off by 0.38 eV on average (76% of their mean size, or 3.7 decades in a rate at 250 °C), and rev-vdW-DF2 by 0.30 eV (59%). A second check judged r²SCAN+rVV10's mean errors by pass marks that we fixed beforehand. Its measurements are mostly of small molecules, and its desorptions mostly of weakly bound ones, near 200 K. The 55 free-energy barriers to desorption from metals were 22% off, mostly too high, which passes, but is no better than guessing one value for all (rev-vdW-DF2 was 30% off, mostly too low, and misses). Without Au and Ag r²SCAN+rVV10's error is 32%, which would miss. The 31 on bare oxides and graphite were 18% off, which passes (rev-vdW-DF2 was 29% off, and misses). The 20 prefactors of desorption were 1.5 decades off, mostly too high, which only just passes, but is no better than guessing one value for all. The 16 free-energy barriers to a first reaction on metals were 26% off, mostly too low, which misses (rev-vdW-DF2 was 26% off, mostly too low, and misses). The 14 free-energy barriers to a layer's decomposition on metals were 51% off, mostly too high, which misses, and is no better than guessing one value for all (rev-vdW-DF2 was 50% off, and misses). The worst was four times too high, in a perfect layer that left its fragments no free site, and 3 more layers gave no value. The 10 chances that a precursor reacts at a collision were 4.2 decades off, too high in 8, which misses, and is no better than guessing one value for all (rev-vdW-DF2 was 4.0 decades off, too high in 8, and misses). About half of those references are our estimates from the dose that saturates a face, whereas the calculation is for its best site. The 12 chances that H₂ or CH₄ reacts at a collision with a metal were 1.6 decades off, too high in 12, which passes (rev-vdW-DF2 was 1.0 decades off, too high in 10, and passes). The 43 full layers' densities were 27% off, which misses. On metals the outcome was right for 42 of 43 molecules that react on heating, and 18 of 27 that leave whole, which misses. Another 5 of its slowest cases hadn't ended. No rate was checked for a precursor of Mo, Ru or Hf, on a native oxide, or for any precursor on a layer. These are calculated steps on ideal slabs, and no forecast of whether or where a film grows, even where the methods agree. A rule that we built on such steps called 22 of 50 published cases of selective deposition rightly (44%), where always saying “no selectivity” gets 25."], "members": [{"member": "H₂ [hydrogen]", "note": "C₃H₉OSi* + H₂ → C₃H₁₀OSi + H*. In r²SCAN+rVV10 its products lie 0.67 eV above that top, which can matter more to its rate. The layer is crowded, in that its weakest molecule gains 0.4 eV less than a lone one in r²SCAN+rVV10. Any one molecule's loss can relieve that, so a fast loss may only thin the layer.", "r²SCAN+rVV10": 1.53, "rev-vdW-DF2": 1.55, "optB88-vdW": 1.62, "HSE06-D3(BJ)": 1.46, "ωB97M-V": 1.71}, {"member": "H₂O [water]", "note": "C₃H₉OSi* + H₂O → C₃H₁₀OSi + OH*. In r²SCAN+rVV10 its products lie 0.50 eV above that top, which can matter more to its rate. The layer is crowded, in that its weakest molecule gains 0.4 eV less than a lone one in r²SCAN+rVV10. Any one molecule's loss can relieve that, so a fast loss may only thin the layer. ", "r²SCAN+rVV10": 0.16, "rev-vdW-DF2": 0.17, "optB88-vdW": 0.13, "HSE06-D3(BJ)": 0.27, "ωB97M-V": 0.28}], "agreement": {"margin": 0.03, "all methods": {"on_each_member's_sign": {"agree": 2, "disagree": 0}, "on_each_pair's_order": {"agree": 1, "disagree": 0}}, "rev-vdW-DF2 against r²SCAN+rVV10": {"on_each_member's_sign": {"agree": 2, "disagree": 0}, "on_each_pair's_order": {"agree": 1, "disagree": 0}, "mean_difference": 0.015, "mean_absolute_difference_as_percent_of_the_mean_size": 1.8, "mean_absolute_difference_in_changes_between_members_as_percent_of_their_mean_size": 0.7}, "optB88-vdW against r²SCAN+rVV10": {"on_each_member's_sign": {"agree": 2, "disagree": 0}, "on_each_pair's_order": {"agree": 1, "disagree": 0}, "mean_difference": 0.03, "mean_absolute_difference_as_percent_of_the_mean_size": 7.1, "mean_absolute_difference_in_changes_between_members_as_percent_of_their_mean_size": 8.8}, "HSE06-D3(BJ) against r²SCAN+rVV10": {"on_each_member's_sign": {"agree": 2, "disagree": 0}, "on_each_pair's_order": {"agree": 1, "disagree": 0}, "mean_difference": 0.02, "mean_absolute_difference_as_percent_of_the_mean_size": 10.7, "mean_absolute_difference_in_changes_between_members_as_percent_of_their_mean_size": 13.1}, "ωB97M-V against r²SCAN+rVV10": {"on_each_member's_sign": {"agree": 2, "disagree": 0}, "on_each_pair's_order": {"agree": 1, "disagree": 0}, "mean_difference": 0.15, "mean_absolute_difference_as_percent_of_the_mean_size": 17.8, "mean_absolute_difference_in_changes_between_members_as_percent_of_their_mean_size": 4.4}}}, {"quantity": "the fastest reaction's barrier from the bound molecule, in eV", "methods_and_checks": ["Each member is the first loss from one small, full layer, of a molecule from its better-held half (or of the nearest pairs, for a disulfide). A molecule's going back as it came is left out of the losses by heat. Which sorts were searched depends on what lies near those molecules, such as a proton of the face's, so a difference between members may be their packings' doing. A lower path, or another reaction altogether, may exist. Plane-wave PAW DFT on slabs in the DFT code. Learned potentials proposed the structures, r²SCAN+rVV10 converged them, and any other method is a single point on those. Energies have no zero-point terms. The fastest of the searched reactions is taken for each member, by transition-state theory at 250 °C and 10 Pa, so its sort can change along the series. No rate can exceed the gas's collisions with a site. A star marks what is bound to the surface, and an amorphous face is one small patch, whose sites may not be typical. A product can fall back until its by-product leaves, or until a further step uses it up, which is assumed to take a second. An H atom that splits off an arriving molecule on a metal is assumed not to return. This method's transition states missed our check against measurements: r²SCAN+rVV10 put 18 of 19, mostly of small molecules on silicon and metals, lower against the gas than experiments do, and was off by 0.38 eV on average (76% of their mean size, or 3.7 decades in a rate at 250 °C), and rev-vdW-DF2 by 0.30 eV (59%). A second check judged r²SCAN+rVV10's mean errors by pass marks that we fixed beforehand. Its measurements are mostly of small molecules, and its desorptions mostly of weakly bound ones, near 200 K. The 55 free-energy barriers to desorption from metals were 22% off, mostly too high, which passes, but is no better than guessing one value for all (rev-vdW-DF2 was 30% off, mostly too low, and misses). Without Au and Ag r²SCAN+rVV10's error is 32%, which would miss. The 31 on bare oxides and graphite were 18% off, which passes (rev-vdW-DF2 was 29% off, and misses). The 20 prefactors of desorption were 1.5 decades off, mostly too high, which only just passes, but is no better than guessing one value for all. The 16 free-energy barriers to a first reaction on metals were 26% off, mostly too low, which misses (rev-vdW-DF2 was 26% off, mostly too low, and misses). The 14 free-energy barriers to a layer's decomposition on metals were 51% off, mostly too high, which misses, and is no better than guessing one value for all (rev-vdW-DF2 was 50% off, and misses). The worst was four times too high, in a perfect layer that left its fragments no free site, and 3 more layers gave no value. The 10 chances that a precursor reacts at a collision were 4.2 decades off, too high in 8, which misses, and is no better than guessing one value for all (rev-vdW-DF2 was 4.0 decades off, too high in 8, and misses). About half of those references are our estimates from the dose that saturates a face, whereas the calculation is for its best site. The 12 chances that H₂ or CH₄ reacts at a collision with a metal were 1.6 decades off, too high in 12, which passes (rev-vdW-DF2 was 1.0 decades off, too high in 10, and passes). The 43 full layers' densities were 27% off, which misses. On metals the outcome was right for 42 of 43 molecules that react on heating, and 18 of 27 that leave whole, which misses. Another 5 of its slowest cases hadn't ended. No rate was checked for a precursor of Mo, Ru or Hf, on a native oxide, or for any precursor on a layer. These are calculated steps on ideal slabs, and no forecast of whether or where a film grows, even where the methods agree. A rule that we built on such steps called 22 of 50 published cases of selective deposition rightly (44%), where always saying “no selectivity” gets 25."], "members": [{"member": "H₂ [hydrogen]", "note": "C₃H₉OSi* + H₂ → C₃H₁₀OSi + H*. In r²SCAN+rVV10 its products lie 0.67 eV above that top, which can matter more to its rate. The layer is crowded, in that its weakest molecule gains 0.4 eV less than a lone one in r²SCAN+rVV10. Any one molecule's loss can relieve that, so a fast loss may only thin the layer.", "r²SCAN+rVV10": 1.6, "rev-vdW-DF2": 1.62, "optB88-vdW": 1.72, "HSE06-D3(BJ)": 1.54, "ωB97M-V": 1.79}, {"member": "H₂O [water]", "note": "C₃H₉OSi* + H₂O → C₃H₁₀OSi + OH*. In r²SCAN+rVV10 its products lie 0.50 eV above that top, which can matter more to its rate. The layer is crowded, in that its weakest molecule gains 0.4 eV less than a lone one in r²SCAN+rVV10. Any one molecule's loss can relieve that, so a fast loss may only thin the layer. ", "r²SCAN+rVV10": 0.95, "rev-vdW-DF2": 0.84, "optB88-vdW": 0.87, "HSE06-D3(BJ)": 0.94, "ωB97M-V": 1.04}], "agreement": {"margin": 0.03, "all methods": {"on_each_member's_sign": {"agree": 2, "disagree": 0}, "on_each_pair's_order": {"agree": 1, "disagree": 0}}, "rev-vdW-DF2 against r²SCAN+rVV10": {"on_each_member's_sign": {"agree": 2, "disagree": 0}, "on_each_pair's_order": {"agree": 1, "disagree": 0}, "mean_difference": -0.045, "mean_absolute_difference_as_percent_of_the_mean_size": 5.1, "mean_absolute_difference_in_changes_between_members_as_percent_of_their_mean_size": 20.0}, "optB88-vdW against r²SCAN+rVV10": {"on_each_member's_sign": {"agree": 2, "disagree": 0}, "on_each_pair's_order": {"agree": 1, "disagree": 0}, "mean_difference": 0.02, "mean_absolute_difference_as_percent_of_the_mean_size": 7.8, "mean_absolute_difference_in_changes_between_members_as_percent_of_their_mean_size": 30.8}, "HSE06-D3(BJ) against r²SCAN+rVV10": {"on_each_member's_sign": {"agree": 2, "disagree": 0}, "on_each_pair's_order": {"agree": 1, "disagree": 0}, "mean_difference": -0.035, "mean_absolute_difference_as_percent_of_the_mean_size": 2.7, "mean_absolute_difference_in_changes_between_members_as_percent_of_their_mean_size": 7.7}, "ωB97M-V against r²SCAN+rVV10": {"on_each_member's_sign": {"agree": 2, "disagree": 0}, "on_each_pair's_order": {"agree": 1, "disagree": 0}, "mean_difference": 0.14, "mean_absolute_difference_as_percent_of_the_mean_size": 11.0, "mean_absolute_difference_in_changes_between_members_as_percent_of_their_mean_size": 15.4}}}, {"quantity": "the fastest reaction's effective free-energy barrier G at 250 °C and 10 Pa, in eV, such that its rate for a site is (kT/h) exp(−G/kT)", "methods_and_checks": ["Each member is the first loss from one small, full layer, of a molecule from its better-held half (or of the nearest pairs, for a disulfide). A molecule's going back as it came is left out of the losses by heat. Which sorts were searched depends on what lies near those molecules, such as a proton of the face's, so a difference between members may be their packings' doing. A lower path, or another reaction altogether, may exist. Plane-wave PAW DFT on slabs in the DFT code. Learned potentials proposed the structures, r²SCAN+rVV10 converged them, and any other method is a single point on those. Energies have no zero-point terms. The fastest of the searched reactions is taken for each member, by transition-state theory at 250 °C and 10 Pa, so its sort can change along the series. No rate can exceed the gas's collisions with a site. A star marks what is bound to the surface, and an amorphous face is one small patch, whose sites may not be typical. A product can fall back until its by-product leaves, or until a further step uses it up, which is assumed to take a second. An H atom that splits off an arriving molecule on a metal is assumed not to return. This method's transition states missed our check against measurements: r²SCAN+rVV10 put 18 of 19, mostly of small molecules on silicon and metals, lower against the gas than experiments do, and was off by 0.38 eV on average (76% of their mean size, or 3.7 decades in a rate at 250 °C), and rev-vdW-DF2 by 0.30 eV (59%). A second check judged r²SCAN+rVV10's mean errors by pass marks that we fixed beforehand. Its measurements are mostly of small molecules, and its desorptions mostly of weakly bound ones, near 200 K. The 55 free-energy barriers to desorption from metals were 22% off, mostly too high, which passes, but is no better than guessing one value for all (rev-vdW-DF2 was 30% off, mostly too low, and misses). Without Au and Ag r²SCAN+rVV10's error is 32%, which would miss. The 31 on bare oxides and graphite were 18% off, which passes (rev-vdW-DF2 was 29% off, and misses). The 20 prefactors of desorption were 1.5 decades off, mostly too high, which only just passes, but is no better than guessing one value for all. The 16 free-energy barriers to a first reaction on metals were 26% off, mostly too low, which misses (rev-vdW-DF2 was 26% off, mostly too low, and misses). The 14 free-energy barriers to a layer's decomposition on metals were 51% off, mostly too high, which misses, and is no better than guessing one value for all (rev-vdW-DF2 was 50% off, and misses). The worst was four times too high, in a perfect layer that left its fragments no free site, and 3 more layers gave no value. The 10 chances that a precursor reacts at a collision were 4.2 decades off, too high in 8, which misses, and is no better than guessing one value for all (rev-vdW-DF2 was 4.0 decades off, too high in 8, and misses). About half of those references are our estimates from the dose that saturates a face, whereas the calculation is for its best site. The 12 chances that H₂ or CH₄ reacts at a collision with a metal were 1.6 decades off, too high in 12, which passes (rev-vdW-DF2 was 1.0 decades off, too high in 10, and passes). The 43 full layers' densities were 27% off, which misses. On metals the outcome was right for 42 of 43 molecules that react on heating, and 18 of 27 that leave whole, which misses. Another 5 of its slowest cases hadn't ended. No rate was checked for a precursor of Mo, Ru or Hf, on a native oxide, or for any precursor on a layer. These are calculated steps on ideal slabs, and no forecast of whether or where a film grows, even where the methods agree. A rule that we built on such steps called 22 of 50 published cases of selective deposition rightly (44%), where always saying “no selectivity” gets 25."], "members": [{"member": "H₂ [hydrogen]", "note": "C₃H₉OSi* + H₂ → C₃H₁₀OSi + H*. In r²SCAN+rVV10 its products lie 0.67 eV above that top, which can matter more to its rate. In r²SCAN+rVV10 that rate is 10^-13.1 s⁻¹. The layer is crowded, in that its weakest molecule gains 0.4 eV less than a lone one in r²SCAN+rVV10. Any one molecule's loss can relieve that, so a fast loss may only thin the layer.", "r²SCAN+rVV10": 2.72, "rev-vdW-DF2": 2.74, "optB88-vdW": 2.81, "HSE06-D3(BJ)": 2.63, "ωB97M-V": 2.87}, {"member": "H₂O [water]", "note": "C₃H₉OSi* + H₂O → C₃H₁₀OSi + OH*. In r²SCAN+rVV10 its products lie 0.50 eV above that top, which can matter more to its rate. In r²SCAN+rVV10 that rate is 10^0.1 s⁻¹. The layer is crowded, in that its weakest molecule gains 0.4 eV less than a lone one in r²SCAN+rVV10. Any one molecule's loss can relieve that, so a fast loss may only thin the layer. ", "r²SCAN+rVV10": 1.34, "rev-vdW-DF2": 1.35, "optB88-vdW": 1.32, "HSE06-D3(BJ)": 1.46, "ωB97M-V": 1.46}], "agreement": {"margin": 0.05, "all methods": {"on_each_member's_sign": {"agree": 2, "disagree": 0}, "on_each_pair's_order": {"agree": 1, "disagree": 0}}, "rev-vdW-DF2 against r²SCAN+rVV10": {"on_each_member's_sign": {"agree": 2, "disagree": 0}, "on_each_pair's_order": {"agree": 1, "disagree": 0}, "mean_difference": 0.015, "mean_absolute_difference_as_percent_of_the_mean_size": 0.7, "mean_absolute_difference_in_changes_between_members_as_percent_of_their_mean_size": 0.7}, "optB88-vdW against r²SCAN+rVV10": {"on_each_member's_sign": {"agree": 2, "disagree": 0}, "on_each_pair's_order": {"agree": 1, "disagree": 0}, "mean_difference": 0.035, "mean_absolute_difference_as_percent_of_the_mean_size": 2.7, "mean_absolute_difference_in_changes_between_members_as_percent_of_their_mean_size": 8.0}, "HSE06-D3(BJ) against r²SCAN+rVV10": {"on_each_member's_sign": {"agree": 2, "disagree": 0}, "on_each_pair's_order": {"agree": 1, "disagree": 0}, "mean_difference": 0.015, "mean_absolute_difference_as_percent_of_the_mean_size": 5.2, "mean_absolute_difference_in_changes_between_members_as_percent_of_their_mean_size": 15.2}, "ωB97M-V against r²SCAN+rVV10": {"on_each_member's_sign": {"agree": 2, "disagree": 0}, "on_each_pair's_order": {"agree": 1, "disagree": 0}, "mean_difference": 0.135, "mean_absolute_difference_as_percent_of_the_mean_size": 6.7, "mean_absolute_difference_in_changes_between_members_as_percent_of_their_mean_size": 2.2}}}]}